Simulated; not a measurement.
{"formula": "BaGaH5", "space_group": "P2_1", "property": "refractive index and optical absorption", "method": {"name": "r²SCAN by independent particles, moved to HSE06's gap, without excitons, local fields, phonons or spin–orbit coupling", "program": "dft", "known_error": "In our tests on 54 crystals with direct gaps over 1.2 eV, it missed the refractive index measured below the gap by 3% on average, while Abbe numbers were about a quarter too high, and absorption near the edge was often only half the measured."}, "notes": ["Coordinates of k are in the reciprocal axes of the conventional cell.", "The remaining notes are on the crystal's structure and ground state.", "The gap in r²SCAN is typically 20 to 30% too narrow, by our tests."], "values": {"refractive_index_at_long_wavelengths": 1.89, "electronic_permittivity": 3.56, "refractive_index_at_589_nm": 1.94, "refractive_index_at_589_nm_by_polarisation": {"along c": 1.94, "along a": 1.94, "along b": 1.95}, "birefringence_at_long_wavelengths": 0.014, "birefringence_at_589_nm": 0.013, "abbe_number": 23, "onset_of_direct_absorption_at_1_per_μm_eV": 4.55, "onset_above_band_gap_eV": 0.38, "onset_of_direct_absorption_at_10_per_μm_eV": 4.99, "direct_absorption_at_589_nm_per_μm": 0, "efficiency_of_an_ideal_solar_cell_0.5_μm_thick_by_direct_absorption_percent": 0.0}, "structure": {"cell": {"a": 4.991, "b": 4.564, "c": 8.623, "beta": 90.03}, "sites": [["Ba", "2a", 0.2491, 0, 0.3375], ["Ga", "2a", 0.2514, 0.0892, 0.8586], ["H", "2a", -0.0037, 0.9839, 0.7627], ["H", "2a", 0.2477, 0.9724, 0.0283], ["H", "2a", 0.2507, 0.4965, 0.5162], ["H", "2a", 0.2513, 0.4359, 0.8415], ["H", "2a", 0.4894, 0.4842, 0.2333]], "relaxed_in": "r²SCAN", "starting_structure": "a calculated one from the Materials Project"}, "ground_state": {"method": "r²SCAN", "program": "dft", "energy_above_hull_meV_per_atom": 0, "magnetic_order": "none"}, "notes_on_the_results": {"notes": ["Every transition is moved up by 0.61 eV, which makes the least direct gap 4.52 eV, as in HSE06. The band gap in HSE06 is 4.17 eV, and without phonons nothing is absorbed between the two.", "The transition across r²SCAN's least direct gap, at a point near k = (0, 0.1, 0), is weak: its Kane energy 2|p|²/m is 0.38 eV, as a mean over polarisations. The first transition at that point whose mean Kane energy is 1 eV or more lies 0.25 eV higher.", "Some polarisation reaches 1 per μm at 4.52 eV, and at 4.69 eV all of them do, a spread of 0.17 eV. The first polarisation lies along b and the last along a, 90° apart.", "Up to 12 eV, the mean ε₂, smoothed, has a peak of 6.3 at 6.9 eV.", "The onsets share the error of HSE06's gap. In our tests on crystals other than halides to which it gave 4 to 6 eV, HSE06 missed 14 measured band gaps by 0.4 eV on average, nearly always too narrow, and 28 edges of absorption by as much, either way.", "The remaining notes are on the crystal's structure and ground state.", "The crystal's structure is within 0.1 Å of space group Pmn2_1."]}, "run_times": {"this_property": ["HSE06 single point with band energies (14 atoms, 32 k-points, bands at 6 k-points): 18 s on 16 vCPUs (AMD EPYC).", "r²SCAN single point with independent-particle optics, 2 runs (14 atoms, 90 k-points): 17 s (1 k-point for the optics, 35 empty bands) and 3.9 min (53 empty bands) on 4 vCPUs (AMD EPYC).", "Together these used 22 vCPU-minutes."]}}